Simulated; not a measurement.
{"formula": "Au3Sb", "space_group": "Pm-3m", "property": "optical response and colour of a metal", "method": {"name": "r²SCAN", "program": "dft", "known_error": "In our tests on 21 metals, its reflectance near 633 nm missed the measured one by 4 percentage points in the median, but by 19 to 28 in copper, TiN and AuAl₂, and in an earlier test by 38 in VN."}, "notes": ["The spectrum is that of independent particles, without local fields or spin–orbit coupling. The free electrons' damping isn't calculated, but taken as 0.1 eV. The transitions between bands are smeared by 0.1 eV, and their lifetimes, which would smooth peaks and dips, are left out.", "A reflectance is a flat surface's at normal incidence, and the colour is that of its mirror reflection in daylight. They and ε are means over polarisations. The film is free-standing and has that mean ε, and the sunlight is AM1.5G. The sphere is far smaller than the wavelength, and a value for a range is a mean over photon energy. The dip is the lowest clear local minimum from 390 to 750 nm, and its place is only rough.", "r²SCAN puts the filled d bands of Au too high, so any transitions from them begin too low, in a true metal by some tenths of an eV.", "The lowest plasmon is taken as the first energy at which ε₁ rises through zero with an ε₂ under 2, or under 5 if that zero is sharp. The strongest peak of energy loss can lie far higher. Over 8 eV ε₁ often grazes zero, so the plasmon can be many eV wide, and another zero could have counted. Its energy hasn't been tested against measurement."], "structure": {"cell": {"a": 4.269}, "sites": [["Au", "3c", 0, 0.5, 0.5], ["Sb", "1a", 0, 0, 0]], "relaxed_in": "r²SCAN", "starting_structure": "a calculated one from the Alexandria database"}, "values": {"unscreened_plasma_energy_of_free_electrons_eV": 7.12, "lowest_plasmon_eV": 12.89, "interband_onset_eV": null, "reflectance_percent": {"450 nm": 67, "550 nm": 65, "633 nm": 68, "650 nm": 68}, "permittivity_at_633_nm": {"ε1": -12, "ε2": 24}, "dip_in_reflectance": {"wavelength_nm": 560, "reflectance_percent": 64}, "interband_ε2": {"0.5 eV": 49, "0.75 eV": 22, "1 eV": 20, "1.25 eV": 26, "1.5 eV": 30, "2 eV": 23, "3 eV": 11, "5 eV": 6.8}, "plasmonic_quality_−ε1/ε2_at_633_nm": 0.5, "colour_CIELAB": {"L*": 85, "a*": 0, "b*": -1, "C*": 1}, "sunlight_absorbed_by_an_opaque_piece_percent": 30, "daylight_through_a_10_nm_film_percent": 18, "absorption_of_a_small_sphere_in_water_um2_per_um3": {"400 to 700 nm": 14, "700 to 1350 nm": 4.2}, "mean_interband_ε2_from_800_to_2500_nm": 26}, "ground_state": {"method": "r²SCAN", "program": "dft", "energy_above_hull_meV_per_atom": 144, "magnetic_order": "none"}, "notes_on_the_results": {"notes": ["With the transitions between bands, the lowest plasmon lies at 12.89 eV, where the mean ε₁ rises through zero and ε₂, with the free electrons' part, is 1.5.", "Up to 8 eV, the mean ε₂ of the transitions between bands has a local peak of 31 at 1.6 eV. It is already over 1 at 0.3 eV, the lowest energy that is looked at, so no onset is given. A clear window, in which it stays under 1 just above the plasmon, is looked for only where the plasmon lies under 5 eV.", "The absorption of a small sphere of it in water has no strong, clear peak between 0.5 and 5 eV, but rises to 77 μm² per μm³ by 5 eV. The sphere's plasmon needs ε₁ near −3.5 and a small ε₂.", "The remaining notes are on the crystal's structure and ground state.", "Another structure of this formula, one from Alexandria in space group Pnma, lies 74 meV per atom below the crystal."]}, "run_times": {"this_property": ["r²SCAN single point with independent-particle optics (4 atoms, 686 k-points, 61 bands, k·p interpolation between the k-points): 28 s on 4 vCPUs (Intel Xeon)."]}}